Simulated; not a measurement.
{"formula": "Hg2MnTe3", "space_group": "P3m1", "property": "magnetic ordering temperature, exchange couplings and magnons", "method": {"name": "r²SCAN linear response, with a classical Monte Carlo", "program": "The DFT code and UppASD 6.0.2", "known_error": "On insulators it came within a fifth of the measured ordering temperature for 10 of 16 in our first test, but within a quarter for only 3 of 11 in a second, where it gave 0.5 to 5 times the measured one."}, "notes": ["These values belong to the calculated collinear order, which may well not be the real one, and another order would have others.", "The spins are turned slightly, with all the electrons free to relax, and the energy is mapped on E = −Σ J e·e over pairs of unit vectors, so a positive J favours parallel spins.", "The response is on a k-mesh of 72 points, with 132 empty bands and a smearing of 0.05 eV.", "The model leaves out anisotropy, which can hold a collinear order against a small gain.", "The Curie–Weiss temperature is much rougher than an ordering temperature, and can have the wrong sign where couplings compete.", "A coupling's neighbours are the number of such pairs that an atom of its first site has, on average.", "With the same couplings, quantum spins S would have mean-field and Curie–Weiss temperatures (S + 1)/S times as large as these classical ones.", "For Cr, Mn, Fe and Ni, r²SCAN's couplings are about 1.1 to 1.7 times too strong (judging by Alaei et al., arXiv:2504.15764). Classical spins order too low, which partly hides that in the temperature.", "The values leave out spin–orbit coupling.", "The remaining notes are on the crystal's structure and ground state.", "A non-collinear magnetic order, of which none was calculated, may be lower.", "The ground state's two gaps alone don't show whether spin–orbit coupling has inverted the bands.", "r²SCAN+rVV10 can choose the wrong magnetic order, or give one to a crystal that really has none."], "caution": "Some of these results are doubtful; see the notes after them.", "structure": {"cell": {"a": 4.565, "c": 11.102}, "sites": [["Hg", "1a", 0, 0, 0], ["Hg", "1b", "1/3", "2/3", 0.3419], ["Mn", "1c", "2/3", "1/3", 0.6654], ["Te", "1a", 0, 0, 0.2533], ["Te", "1b", "1/3", "2/3", 0.5972], ["Te", "1c", "2/3", "1/3", 0.9101]], "relaxed_in": "r²SCAN+rVV10", "starting_structure": "a calculated one from the Materials Project"}, "values": {"neel_temperature_K": null, "mean_field_temperature_K": null, "curie_weiss_temperature_K": -208, "model_keeps_the_order": false, "magnon_bandwidth_meV": null, "mean_spins_with_what_they_induce_μB": {"Mn": 4.91}, "chief_couplings": [{"pair": "Mn–Mn", "distance_Å": 4.56, "neighbours": 6, "spins": "67% opposed", "J_meV": -9.0}, {"pair": "Mn–Mn", "distance_Å": 7.91, "neighbours": 6, "spins": "67% opposed", "J_meV": 0.2}, {"pair": "Mn–Mn", "distance_Å": 9.13, "neighbours": 6, "spins": "parallel", "J_meV": -0.13}, {"pair": "Mn–Mn", "distance_Å": 12.0, "neighbours": 12, "spins": "67% opposed", "J_meV": -0.16}]}, "ground_state": {"method": "r²SCAN+rVV10", "program": "dft", "energy_above_hull_meV_per_atom": 17, "magnetic_order": "antiferromagnetic"}, "notes_on_the_results": {"notes": ["In this calculation it is an insulator, with a gap of 0.31 eV. That is judged on a k-mesh, between whose points so narrow a gap may close.", "All of one atom's couplings add up to: Mn +15.4 meV. In such a sum each counts as positive where it favours this order. The model fades them out between 7 and 14 Å, and each sum is of the faded ones, though the chief couplings are given whole. Pairs that the crystal's symmetry relates have different couplings in this order, which no Heisenberg model on a rigid lattice would give. One cause may be that the order strains the cell, so that the pairs' lengths differ from those listed by up to 0.02 Å. The couplings are therefore averaged, and then add up to: Mn +17.1 meV. In the model, parallel spins lie 35 meV per spin above this order, with the structure held.", "Cooled in UppASD, the model ends in a spiral or canted state, 5.7 meV per spin below this order. That gain is 40.2% of the cooled state's energy. In that state the Mn–Mn pairs at 4.56 Å that are parallel in this order have a mean cosine of −0.50, and the Mn–Mn pairs at 4.56 Å that are opposed in this order have a mean cosine of −0.50. That is for the averaged couplings. With those that were calculated, a small turn lowers this order's energy markedly, so a canted state or another order may lie lower.", "In a classical Monte Carlo (UppASD) the cooled state orders at 40 K, against 110 K in mean field. Since that state isn't the collinear order that was calculated, neither of its temperatures is given as a value. Couplings from small turns may not hold so far from the calculated order, so they suggest only that turning some spins would lower it. In one direction its order has next to no stiffness, since its layers or chains are hardly coupled or since couplings cancel, and a lone layer or chain of such spins never quite orders. So the Monte Carlo's figure is only an estimate: the temperature at which the order spreads across the finite sample that was simulated, or across one of its layers. Whether and where the real crystal orders would depend on its anisotropy and on quantum fluctuations, which are left out.", "The remaining notes are on the crystal's structure and ground state.", "In its magnetic order, a distortion strains the crystal by up to 0.3% and shifts atoms by up to 0.02 Å, which is averaged out in the structure that is given.", "Calculated moments can open a gap as narrow as this crystal's in one that is really a metal, as r²SCAN's do in TaSe₂, though a real gap may also be wider."]}, "run_times": {"this_property": ["r²SCAN single point (12 atoms, 36 k-points, spin-polarised, light settings): 23 s on 4 vCPUs (Intel Xeon).", "r²SCAN single point with exchange couplings (12 atoms, 72 k-points, spin-polarised): 4.9 min on 32 vCPUs (Intel Xeon).", "UppASD, classical Heisenberg Monte Carlo temperature scan with the model's ground state (2 spins and 62 couplings per cell, supercells of some thousands of spins): 57 s on 16 vCPUs (Intel Xeon).", "Together these used 2.9 vCPU-hours."]}}